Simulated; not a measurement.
{"formula": "BaLaCuTeSe2", "space_group": "Cmcm", "property": "band gap under pressure", "method": {"name": "r²SCAN+rVV10, from cells of slightly less and more volume with the shape and atoms relaxed, at 0 K", "program": "dft", "known_error": "In our tests of r²SCAN on nine mostly stiff crystals without moments, the gap's dE/d ln V was on average 1.0 eV from the measured one and its dE/dP 7 meV per GPa, though a soft crystal's error per GPa can be many times that."}, "notes": ["The slopes leave out spin–orbit coupling, which can change them.", "The remaining notes are on the crystal's structure and ground state.", "r²SCAN+rVV10 puts Cu's and Ag's filled d levels too high, so such a compound's gap is typically 0.6 to 1.1 eV too narrow, and can close."], "caution": "Some of these results are doubtful; see the notes after them.", "structure": {"cell": {"a": 4.337, "b": 14.332, "c": 11.715}, "sites": [["Ba", "4c", 0, 0.2323, 0.25], ["La", "4a", 0, 0, 0], ["Cu", "4c", 0, 0.5278, 0.25], ["Te", "4c", 0, 0.9188, 0.25], ["Se", "8f", 0, 0.3701, 0.5797]], "relaxed_in": "r²SCAN+rVV10", "starting_structure": "a calculated one from the Open Quantum Materials Database"}, "values": {"gap_slope_with_pressure_meV_per_GPa": 6.8, "gap_slope_with_log_volume_eV": -0.25, "least_direct_gap_slope_with_log_volume_eV": -0.72, "hydrostatic_bulk_modulus_GPa": 36.8}, "ground_state": {"method": "r²SCAN+rVV10", "program": "dft", "energy_above_hull_meV_per_atom": 27, "band_gap_eV": 1.24, "band_gap_with_spin_orbit_eV": 1.16, "magnetic_order": "none"}, "notes_on_the_results": {"notes": ["With 2% less and more volume (steps of 0.02 in ln V), and the shape and atoms relaxed, the pressure changes by +0.77 and −0.70 GPa, which is a bulk modulus of 36.8 GPa. Each 1% of volume changes a by 0.19%, b by 0.51% and c by 0.30%.", "The r²SCAN+rVV10 gap changes by +4 meV when squeezed and by −6 meV when stretched, so dE/d ln V is −0.25 eV and dE/dP is 6.8 meV per GPa.", "The least direct gap changes by +14 meV when squeezed and by −15 meV when stretched, so its dE/d ln V is −0.72 eV and its dE/dP is 19.6 meV per GPa.", "In this method a strain lowers the structure's energy, so it is mechanically unstable, and these results are for it with its symmetry kept.", "A slope of under 1 eV in the volume is within the method's error, so even its sign is unsure."]}, "run_times": {"this_property": ["r²SCAN+rVV10 relaxation in a fixed cell, 6 runs (12 atoms, 108 k-points): from 13 s (1 step) to 25 s (4 steps) on 16 vCPUs (AMD EPYC), summing to 1.8 min.", "r²SCAN+rVV10 single point with band energies, 3 runs (12 atoms, 24 k-points, bands at 55 k-points): 11 to 14 s each on 16 vCPUs (AMD EPYC), summing to 37 s.", "Together these used 39 vCPU-minutes."]}}